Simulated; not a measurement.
{"formula": "C10H14ClN5O4", "space_group": "P2_1/m", "property": "spin–orbit splittings at the band edges", "method": {"name": "r²SCAN with spin–orbit coupling", "program": "dft", "known_error": "In our tests on 11 semiconductors with no atom heavier than tellurium, r²SCAN's split-off energies were typically 5% under the measured ones (in Carrier and Wei, arXiv:cond-mat/0403409), while its gaps are usually too narrow, and its spin splittings have had only one test against measurement (Sakano et al., arXiv:1205.3005)."}, "notes": ["The bands, and so the gap, were made self-consistent with spin–orbit coupling, with no atom moved.", "The crystal has an inversion, which with time reversal keeps every level twofold, so no band's spins are split.", "Coordinates of k are in the reciprocal axes of the conventional cell.", "The remaining notes are on the crystal's structure and ground state.", "In a crystal of molecules, the gap in r²SCAN+rVV10 was typically 35 to 45% narrower than by G₀W₀ in our tests."], "values": {"r²SCAN_gap_without_the_coupling_eV": 3.19, "r²SCAN_gap_with_the_coupling_eV": 3.19, "valence_top_at": "Γ", "conduction_bottom_at": "zone-boundary point k = (0, 0, 0.5)", "valence_spin_splitting_meV": 0, "valence_spin_splitting_coefficient_α_eV_Å": 0, "conduction_spin_splitting_meV": 0, "conduction_spin_splitting_coefficient_α_eV_Å": 0}, "structure": {"cell": {"a": 5.051, "b": 22.676, "c": 5.728, "beta": 109.98}, "sites": [["C", "4f", 0.0748, 0.0194, 0.4461], ["C", "4f", 0.2722, 0.0991, 0.3603], ["C", "4f", 0.2146, 0.6423, 0.1249], ["C", "4f", 0.3254, 0.0532, 0.2283], ["C", "4f", 0.327, 0.695, 0.0246], ["H", "2e", 0.7777, 0.25, 0.7357], ["H", "2e", 1.0115, 0.25, 1.029], ["H", "4f", 0.043, 0.1039, 0.6142], ["H", "4f", 0.2213, 0.539, 0.2109], ["H", "4f", 0.3263, 0.1455, 0.3671], ["H", "4f", 0.2772, 0.6916, 0.824], ["H", "4f", 0.4393, 0.0531, 0.0995], ["H", "4f", 0.4444, 0.197, 0.8873], ["O", "4f", 0.0455, 0.6521, 0.2376], ["O", "4f", 0.3045, 0.5925, 0.0886], ["N", "2e", 0.7984, 0.25, 0.9207], ["N", "4f", 0.116, 0.0772, 0.4936], ["N", "4f", 0.2011, 0.0041, 0.2836], ["Cl", "2e", 0.3396, 0.25, 0.3822]], "relaxed_in": "r²SCAN+rVV10", "starting_structure": "a measured one from the Crystallography Open Database"}, "ground_state": {"method": "r²SCAN+rVV10", "program": "dft", "energy_above_hull_meV_per_atom": 163, "magnetic_order": "none"}, "notes_on_the_results": {"notes": ["Without the coupling, neither edge is a threefold level that lies clear of the other bands, so no split-off energy is given.", "The remaining notes are on the crystal's structure and ground state.", "Its volume ends 7% smaller than in the measured structure from which it began. The calculation leaves out thermal and zero-point expansion."]}, "run_times": {"this_property": ["r²SCAN single point, 2 runs (68 atoms): 12 s (20 k-points) and 16 s (60 k-points) on 16 vCPUs.", "r²SCAN single point with band energies, 2 runs (68 atoms, 20 k-points): 17 s (bands at 79 k-points) and 19 s (bands at 21 k-points) on 16 vCPUs.", "r²SCAN+SOC single point with band energies (68 atoms, 20 k-points, with a search for the band edges over many further k-points): 20 s on 16 vCPUs (AMD EPYC).", "Together these used 22 vCPU-minutes."]}}